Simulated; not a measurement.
{"formula": "Zn2InCr3S8", "space_group": "R-3m", "property": "magnetic ordering temperature, exchange couplings and magnons", "method": {"name": "r²SCAN fit to collinear orders' energies, with a classical Monte Carlo", "program": "The DFT code and UppASD 6.0.2", "known_error": "On insulators in our tests, it came within a quarter of the measured ordering temperature for 8 of 17, and was mostly too high."}, "notes": ["The couplings are from the energies of collinear orders, with the relaxed crystal held. 14 runs were made, in cells of up to 28 atoms. The k-meshes have 24 to 50 points.", "The magnons are from linear spin-wave theory without anisotropy.", "The Curie–Weiss temperature is much rougher than an ordering temperature, and can have the wrong sign where couplings compete.", "A coupling's neighbours are the number of such pairs that an atom of its first site has, on average.", "With the same couplings, quantum spins S would have mean-field and Curie–Weiss temperatures (S + 1)/S times as large as these classical ones.", "For Cr, Mn, Fe and Ni, r²SCAN's couplings are about 1.2 to 2.2 times too strong (judging by Alaei et al., arXiv:2504.15764). Classical spins order too low, which partly hides that in the temperature.", "The remaining notes are on the crystal's structure and ground state.", "r²SCAN can choose the wrong magnetic order, or give one to a crystal that really has none."], "caution": "Some of these results are doubtful; see the notes after them.", "structure": {"cell": {"a": 7.165, "c": 17.744}, "sites": [["Zn", "6c", 0, 0, 0.3758], ["In", "3a", 0, 0, 0], ["Cr", "9d", 0.5, 0, 0.5], ["S", "6c", 0, 0, 0.2409], ["S", "18h", 0.1593, 0.8407, 0.0922]], "relaxed_in": "r²SCAN", "starting_structure": "a calculated one, made by putting other elements into a structure from the Materials Project or the Crystallography Open Database and relaxing it with the learned potential PET-OMat"}, "values": {"neel_temperature_K": 86, "mean_field_temperature_K": 138, "curie_weiss_temperature_K": 71, "model_keeps_the_order": true, "magnon_bandwidth_meV": 39, "fastest_magnon_speed_km_per_s": 5.2, "slowest_magnon_speed_km_per_s": 3.1, "mean_spins_with_what_they_induce_μB": {"Cr": 3.0}, "chief_couplings": [{"pair": "Cr–Cr", "distance_Å": 3.58, "neighbours": 4, "spins": "parallel", "J_meV": 8.2}, {"pair": "Cr–Cr", "distance_Å": 6.27, "neighbours": 4, "spins": "opposed", "J_meV": -1.2}, {"pair": "Cr–Cr", "distance_Å": 7.17, "neighbours": 4, "spins": "parallel", "J_meV": -1.1}, {"pair": "Cr–Cr", "distance_Å": 7.17, "neighbours": 2, "spins": "parallel", "J_meV": -0.6}, {"pair": "Cr–Cr", "distance_Å": 7.22, "neighbours": 6, "spins": "opposed", "J_meV": -0.7}]}, "ground_state": {"method": "r²SCAN", "program": "dft", "energy_above_hull_meV_per_atom": 22, "magnetic_order": "antiferromagnetic"}, "notes_on_the_results": {"notes": ["They are fitted to E = −Σ J e·e over pairs of unit vectors, so a positive J favours parallel spins. There are 7 couplings, out to 7.2 Å, which take in those of longer bonds. Of the couplings, 1 is too small to tell from none, and taken as none. The fit misses the energies by 0.40 meV per spin, where those energies span 27 meV per spin. So large a misfit could hide weak couplings that matter, so the results are rough.", "All of one atom's couplings add up to: Cr +35.7 meV. In such a sum each counts as positive where it favours this order. In the model, parallel spins lie 8.7 meV per spin above this order, with the structure held.", "In the model this order is stable against every small turn, so no spiral, canting or other order lies lower.", "The remaining notes are on the crystal's structure and ground state.", "Without a U, the gap in r²SCAN of a compound with moments on an open d shell can be several times too narrow."]}, "run_times": {"this_property": ["r²SCAN single point, 4 runs (spin-polarised): from 13 s (14 atoms, 50 k-points) to 21 s (28 atoms, 25 k-points) on 4 vCPUs (AMD EPYC), summing to 68 s.", "r²SCAN single point, 10 runs (28 atoms, spin-polarised): from 10 s (25 k-points) to 21 s (24 k-points) on 16 vCPUs (AMD EPYC), summing to 2.4 min.", "UppASD, classical Heisenberg Monte Carlo temperature scan with the model's ground state and spin waves (6 spins and 60 couplings per cell, supercells of some thousands of spins): 15 s on 16 vCPUs (Intel Xeon).", "Together these used 47 vCPU-minutes."]}}